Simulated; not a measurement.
{"formula": "YCu2In3", "space_group": "P6/mmm", "property": "Bader charges", "method": {"name": "r²SCAN, with Bader's analysis of the density", "program": "our DFT code", "known_error": "In our tests on over 100 crystals, our DFT code's and VASP's mean charges of an element differed by 0.01 e in the median, and by about 0.3 e at most, in perchlorates, where our DFT code's match a calculation with all the electrons."}, "notes": ["A Bader charge is not an oxidation state: in a salt it's usually smaller, and in an alloy it also counts how the atoms share the space.", "Our own script averages the atoms' charges, and gives any maximum of the density on a bond between two like atoms of a non-metal or metalloid to those atoms.", "Electrons between the atoms, as in an electride, count as an atom's unless the density has a maximum there."], "values": {"mean_charges_e": {"Y": 1.61, "Cu": -0.45, "In": -0.24}, "mean_basin_volumes_Å3": {"Y": 19.1, "Cu": 16.9, "In": 23.1}}, "structure": {"cell": {"a": 5.805, "c": 4.193}, "sites": [["Y", "1a", 0, 0, 0], ["Cu", "2c", "1/3", "2/3", 0], ["In", "3g", 0.5, 0, 0.5]], "relaxed_in": "r²SCAN", "starting_structure": "a calculated one from the Alexandria database"}, "ground_state": {"method": "r²SCAN", "program": "our DFT code", "energy_above_hull_meV_per_atom": 150, "magnetic_order": "none"}, "run_times": {"this_property": ["Our DFT code, r²SCAN single point with Bader charges (6 atoms, 972 k-points): 22 s on 4 vCPUs (Intel Xeon)."]}}